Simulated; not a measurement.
{"series": "A free film of a compound in the phase monoclinic (P2₁/c) with (-111) faces, 6 layers of cations thick, in a 2×1 cell, at its crystal's own lattice, bare, doped with 1 × (2 Al for the host's cation and 1 O vacancy) in the cell", "what_changes": "the compound", "about": "These values are gathered from the members' own records, and the series may have further members that aren't given here. A pair of members is compared in the methods that have both. The methods disagree on it if two put it in opposite orders, each by more than any stated margin, and it's otherwise too close to tell if one is within that margin. Signs are counted likewise. A percentage is null where the mean size is within the margin. Agreement between methods doesn't show that they're right.", "quantities": [{"quantity": "the segregation energy from the middle to the top layer, in eV for each atom of the first-named dopant", "methods_and_checks": ["Single points, in VASP unless another code is named, on r²SCAN+rVV10 structures that the learned potential PET-MAD searched, at 0 K with static nuclei. One-shot HSE06 is HSE06's energy and levels on r²SCAN+rVV10's orbitals, without self-consistency. Each member is in the lowest form that was found to keep its phase and its dopants' depth, and their sites in those needn't be alike. r²SCAN+rVV10's segregation energies, against 4 estimated from annealed surfaces (Y in ZrO2 and Al2O3, Ca in MgO and Mg in Al2O3): 143% off on average (our mark is 50%), and 3 are too large in size; 4 of 4 have the right sign. This missed our marks. Their trends across dopants, and the solution energies, are unchecked. A search with twice the effort, from another seed, found a lower form, by over 0.05 eV a cell, in 3 of 35 of the dopants' depths that keep their phase. The largest gain was 1.05 eV a cell, or 70% of their mean solution energy."], "members": [{"member": "HfO2", "r²SCAN+rVV10": -1.045, "r²SCAN": -0.92, "PBEsol": -0.872, "LDA": -0.97, "one-shot HSE06": -0.829}, {"member": "ZrO2", "r²SCAN+rVV10": -1.002, "r²SCAN": -0.882, "PBEsol": -0.848, "LDA": -0.948, "one-shot HSE06": -0.788}], "agreement": {"margin": 0.03, "all methods": {"on_each_member's_sign": {"agree": 2, "disagree": 0}, "on_each_pair's_order": {"agree": 0, "disagree": 0, "too_close_to_tell": 1}}, "r²SCAN against r²SCAN+rVV10": {"on_each_member's_sign": {"agree": 2, "disagree": 0}, "on_each_pair's_order": {"agree": 1, "disagree": 0}, "mean_difference": 0.122, "mean_absolute_difference_as_percent_of_the_mean_size": 12.0, "mean_absolute_difference_in_changes_between_members_as_percent_of_their_mean_size": 11.6}, "PBEsol against r²SCAN+rVV10": {"on_each_member's_sign": {"agree": 2, "disagree": 0}, "on_each_pair's_order": {"agree": 0, "disagree": 0, "too_close_to_tell": 1}, "mean_difference": 0.163, "mean_absolute_difference_as_percent_of_the_mean_size": 16.0, "mean_absolute_difference_in_changes_between_members_as_percent_of_their_mean_size": 44.2}, "LDA against r²SCAN+rVV10": {"on_each_member's_sign": {"agree": 2, "disagree": 0}, "on_each_pair's_order": {"agree": 0, "disagree": 0, "too_close_to_tell": 1}, "mean_difference": 0.0645, "mean_absolute_difference_as_percent_of_the_mean_size": 6.3, "mean_absolute_difference_in_changes_between_members_as_percent_of_their_mean_size": 48.8}, "one-shot HSE06 against r²SCAN+rVV10": {"on_each_member's_sign": {"agree": 2, "disagree": 0}, "on_each_pair's_order": {"agree": 1, "disagree": 0}, "mean_difference": 0.215, "mean_absolute_difference_as_percent_of_the_mean_size": 21.0, "mean_absolute_difference_in_changes_between_members_as_percent_of_their_mean_size": 4.7}}}, {"quantity": "the segregation energy from the middle to the second layer, in eV for each atom of the first-named dopant", "methods_and_checks": ["Single points, in VASP unless another code is named, on r²SCAN+rVV10 structures that the learned potential PET-MAD searched, at 0 K with static nuclei. One-shot HSE06 is HSE06's energy and levels on r²SCAN+rVV10's orbitals, without self-consistency. Each member is in the lowest form that was found to keep its phase and its dopants' depth, and their sites in those needn't be alike. r²SCAN+rVV10's segregation energies, against 4 estimated from annealed surfaces (Y in ZrO2 and Al2O3, Ca in MgO and Mg in Al2O3): 143% off on average (our mark is 50%), and 3 are too large in size; 4 of 4 have the right sign. This missed our marks. Their trends across dopants, and the solution energies, are unchecked. A search with twice the effort, from another seed, found a lower form, by over 0.05 eV a cell, in 3 of 35 of the dopants' depths that keep their phase. The largest gain was 1.05 eV a cell, or 70% of their mean solution energy."], "members": [{"member": "HfO2", "r²SCAN+rVV10": -0.211, "r²SCAN": -0.179, "PBEsol": -0.195, "LDA": -0.256, "one-shot HSE06": -0.176}, {"member": "ZrO2", "r²SCAN+rVV10": -0.203, "r²SCAN": -0.171, "PBEsol": -0.239, "LDA": -0.304, "one-shot HSE06": -0.195}], "agreement": {"margin": 0.03, "all methods": {"on_each_member's_sign": {"agree": 2, "disagree": 0}, "on_each_pair's_order": {"agree": 0, "disagree": 0, "too_close_to_tell": 1}}, "r²SCAN against r²SCAN+rVV10": {"on_each_member's_sign": {"agree": 2, "disagree": 0}, "on_each_pair's_order": {"agree": 0, "disagree": 0, "too_close_to_tell": 1}, "mean_difference": 0.032, "mean_absolute_difference_as_percent_of_the_mean_size": 15.5, "mean_absolute_difference_in_changes_between_members_as_percent_of_their_mean_size": null}, "PBEsol against r²SCAN+rVV10": {"on_each_member's_sign": {"agree": 2, "disagree": 0}, "on_each_pair's_order": {"agree": 0, "disagree": 0, "too_close_to_tell": 1}, "mean_difference": -0.01, "mean_absolute_difference_as_percent_of_the_mean_size": 12.6, "mean_absolute_difference_in_changes_between_members_as_percent_of_their_mean_size": null}, "LDA against r²SCAN+rVV10": {"on_each_member's_sign": {"agree": 2, "disagree": 0}, "on_each_pair's_order": {"agree": 0, "disagree": 0, "too_close_to_tell": 1}, "mean_difference": -0.073, "mean_absolute_difference_as_percent_of_the_mean_size": 35.3, "mean_absolute_difference_in_changes_between_members_as_percent_of_their_mean_size": null}, "one-shot HSE06 against r²SCAN+rVV10": {"on_each_member's_sign": {"agree": 2, "disagree": 0}, "on_each_pair's_order": {"agree": 0, "disagree": 0, "too_close_to_tell": 1}, "mean_difference": 0.0215, "mean_absolute_difference_as_percent_of_the_mean_size": 10.4, "mean_absolute_difference_in_changes_between_members_as_percent_of_their_mean_size": null}}}, {"quantity": "the segregation energy from the second to the top layer, in eV for each atom of the first-named dopant", "methods_and_checks": ["Single points, in VASP unless another code is named, on r²SCAN+rVV10 structures that the learned potential PET-MAD searched, at 0 K with static nuclei. One-shot HSE06 is HSE06's energy and levels on r²SCAN+rVV10's orbitals, without self-consistency. Each member is in the lowest form that was found to keep its phase and its dopants' depth, and their sites in those needn't be alike. r²SCAN+rVV10's segregation energies, against 4 estimated from annealed surfaces (Y in ZrO2 and Al2O3, Ca in MgO and Mg in Al2O3): 143% off on average (our mark is 50%), and 3 are too large in size; 4 of 4 have the right sign. This missed our marks. Their trends across dopants, and the solution energies, are unchecked. A search with twice the effort, from another seed, found a lower form, by over 0.05 eV a cell, in 3 of 35 of the dopants' depths that keep their phase. The largest gain was 1.05 eV a cell, or 70% of their mean solution energy."], "members": [{"member": "HfO2", "r²SCAN+rVV10": -0.834, "r²SCAN": -0.741, "PBEsol": -0.678, "LDA": -0.714, "one-shot HSE06": -0.653}, {"member": "ZrO2", "r²SCAN+rVV10": -0.799, "r²SCAN": -0.711, "PBEsol": -0.609, "LDA": -0.644, "one-shot HSE06": -0.593}], "agreement": {"margin": 0.03, "all methods": {"on_each_member's_sign": {"agree": 2, "disagree": 0}, "on_each_pair's_order": {"agree": 0, "disagree": 0, "too_close_to_tell": 1}}, "r²SCAN against r²SCAN+rVV10": {"on_each_member's_sign": {"agree": 2, "disagree": 0}, "on_each_pair's_order": {"agree": 0, "disagree": 0, "too_close_to_tell": 1}, "mean_difference": 0.0905, "mean_absolute_difference_as_percent_of_the_mean_size": 11.1, "mean_absolute_difference_in_changes_between_members_as_percent_of_their_mean_size": 14.3}, "PBEsol against r²SCAN+rVV10": {"on_each_member's_sign": {"agree": 2, "disagree": 0}, "on_each_pair's_order": {"agree": 1, "disagree": 0}, "mean_difference": 0.173, "mean_absolute_difference_as_percent_of_the_mean_size": 21.2, "mean_absolute_difference_in_changes_between_members_as_percent_of_their_mean_size": 97.1}, "LDA against r²SCAN+rVV10": {"on_each_member's_sign": {"agree": 2, "disagree": 0}, "on_each_pair's_order": {"agree": 1, "disagree": 0}, "mean_difference": 0.138, "mean_absolute_difference_as_percent_of_the_mean_size": 16.8, "mean_absolute_difference_in_changes_between_members_as_percent_of_their_mean_size": 100.0}, "one-shot HSE06 against r²SCAN+rVV10": {"on_each_member's_sign": {"agree": 2, "disagree": 0}, "on_each_pair's_order": {"agree": 1, "disagree": 0}, "mean_difference": 0.194, "mean_absolute_difference_as_percent_of_the_mean_size": 23.7, "mean_absolute_difference_in_changes_between_members_as_percent_of_their_mean_size": 71.4}}}, {"quantity": "the solution energy in the middle, against the dopants' and the host's own compounds, in eV for each atom of the first-named dopant", "methods_and_checks": ["Single points, in VASP unless another code is named, on r²SCAN+rVV10 structures that the learned potential PET-MAD searched, at 0 K with static nuclei. One-shot HSE06 is HSE06's energy and levels on r²SCAN+rVV10's orbitals, without self-consistency. Each member is in the lowest form that was found to keep its phase and its dopants' depth, and their sites in those needn't be alike. r²SCAN+rVV10's segregation energies, against 4 estimated from annealed surfaces (Y in ZrO2 and Al2O3, Ca in MgO and Mg in Al2O3): 143% off on average (our mark is 50%), and 3 are too large in size; 4 of 4 have the right sign. This missed our marks. Their trends across dopants, and the solution energies, are unchecked. A search with twice the effort, from another seed, found a lower form, by over 0.05 eV a cell, in 3 of 35 of the dopants' depths that keep their phase. The largest gain was 1.05 eV a cell, or 70% of their mean solution energy."], "members": [{"member": "HfO2", "r²SCAN+rVV10": 1.709, "r²SCAN": 1.599, "PBEsol": 1.529, "LDA": 1.737, "one-shot HSE06": 1.542}, {"member": "ZrO2", "r²SCAN+rVV10": 1.689, "r²SCAN": 1.579, "PBEsol": 1.554, "LDA": 1.773, "one-shot HSE06": 1.55}], "agreement": {"margin": 0.03, "all methods": {"on_each_member's_sign": {"agree": 2, "disagree": 0}, "on_each_pair's_order": {"agree": 0, "disagree": 0, "too_close_to_tell": 1}}, "r²SCAN against r²SCAN+rVV10": {"on_each_member's_sign": {"agree": 2, "disagree": 0}, "on_each_pair's_order": {"agree": 0, "disagree": 0, "too_close_to_tell": 1}, "mean_difference": -0.11, "mean_absolute_difference_as_percent_of_the_mean_size": 6.5, "mean_absolute_difference_in_changes_between_members_as_percent_of_their_mean_size": null}, "PBEsol against r²SCAN+rVV10": {"on_each_member's_sign": {"agree": 2, "disagree": 0}, "on_each_pair's_order": {"agree": 0, "disagree": 0, "too_close_to_tell": 1}, "mean_difference": -0.158, "mean_absolute_difference_as_percent_of_the_mean_size": 9.3, "mean_absolute_difference_in_changes_between_members_as_percent_of_their_mean_size": null}, "LDA against r²SCAN+rVV10": {"on_each_member's_sign": {"agree": 2, "disagree": 0}, "on_each_pair's_order": {"agree": 0, "disagree": 0, "too_close_to_tell": 1}, "mean_difference": 0.056, "mean_absolute_difference_as_percent_of_the_mean_size": 3.3, "mean_absolute_difference_in_changes_between_members_as_percent_of_their_mean_size": null}, "one-shot HSE06 against r²SCAN+rVV10": {"on_each_member's_sign": {"agree": 2, "disagree": 0}, "on_each_pair's_order": {"agree": 0, "disagree": 0, "too_close_to_tell": 1}, "mean_difference": -0.153, "mean_absolute_difference_as_percent_of_the_mean_size": 9.0, "mean_absolute_difference_in_changes_between_members_as_percent_of_their_mean_size": null}}}, {"quantity": "the solution energy in the top layer, against the dopants' and the host's own compounds, in eV for each atom of the first-named dopant", "methods_and_checks": ["Single points, in VASP unless another code is named, on r²SCAN+rVV10 structures that the learned potential PET-MAD searched, at 0 K with static nuclei. One-shot HSE06 is HSE06's energy and levels on r²SCAN+rVV10's orbitals, without self-consistency. Each member is in the lowest form that was found to keep its phase and its dopants' depth, and their sites in those needn't be alike. r²SCAN+rVV10's segregation energies, against 4 estimated from annealed surfaces (Y in ZrO2 and Al2O3, Ca in MgO and Mg in Al2O3): 143% off on average (our mark is 50%), and 3 are too large in size; 4 of 4 have the right sign. This missed our marks. Their trends across dopants, and the solution energies, are unchecked. A search with twice the effort, from another seed, found a lower form, by over 0.05 eV a cell, in 3 of 35 of the dopants' depths that keep their phase. The largest gain was 1.05 eV a cell, or 70% of their mean solution energy."], "members": [{"member": "HfO2", "r²SCAN+rVV10": 0.664, "r²SCAN": 0.679, "PBEsol": 0.657, "LDA": 0.768, "one-shot HSE06": 0.713}, {"member": "ZrO2", "r²SCAN+rVV10": 0.687, "r²SCAN": 0.697, "PBEsol": 0.706, "LDA": 0.825, "one-shot HSE06": 0.762}], "agreement": {"margin": 0.03, "all methods": {"on_each_member's_sign": {"agree": 2, "disagree": 0}, "on_each_pair's_order": {"agree": 0, "disagree": 0, "too_close_to_tell": 1}}, "r²SCAN against r²SCAN+rVV10": {"on_each_member's_sign": {"agree": 2, "disagree": 0}, "on_each_pair's_order": {"agree": 0, "disagree": 0, "too_close_to_tell": 1}, "mean_difference": 0.0125, "mean_absolute_difference_as_percent_of_the_mean_size": 1.9, "mean_absolute_difference_in_changes_between_members_as_percent_of_their_mean_size": null}, "PBEsol against r²SCAN+rVV10": {"on_each_member's_sign": {"agree": 2, "disagree": 0}, "on_each_pair's_order": {"agree": 0, "disagree": 0, "too_close_to_tell": 1}, "mean_difference": 0.006, "mean_absolute_difference_as_percent_of_the_mean_size": 1.9, "mean_absolute_difference_in_changes_between_members_as_percent_of_their_mean_size": null}, "LDA against r²SCAN+rVV10": {"on_each_member's_sign": {"agree": 2, "disagree": 0}, "on_each_pair's_order": {"agree": 0, "disagree": 0, "too_close_to_tell": 1}, "mean_difference": 0.121, "mean_absolute_difference_as_percent_of_the_mean_size": 17.9, "mean_absolute_difference_in_changes_between_members_as_percent_of_their_mean_size": null}, "one-shot HSE06 against r²SCAN+rVV10": {"on_each_member's_sign": {"agree": 2, "disagree": 0}, "on_each_pair's_order": {"agree": 0, "disagree": 0, "too_close_to_tell": 1}, "mean_difference": 0.062, "mean_absolute_difference_as_percent_of_the_mean_size": 9.2, "mean_absolute_difference_in_changes_between_members_as_percent_of_their_mean_size": null}}}, {"quantity": "the change in the top's vacuum level over the bottom's, with the dopants in the top layer, in eV", "methods_and_checks": ["Single points, in VASP unless another code is named, on r²SCAN+rVV10 structures that the learned potential PET-MAD searched, at 0 K with static nuclei. One-shot HSE06 is HSE06's energy and levels on r²SCAN+rVV10's orbitals, without self-consistency. Each member is in the lowest form that was found to keep its phase and its dopants' depth, and their sites in those needn't be alike. It hasn't been checked against measurements. A search with twice the effort, from another seed, found a lower form, by over 0.05 eV a cell, in 3 of 35 of the dopants' depths that keep their phase. The largest gain was 1.05 eV a cell, or 70% of their mean solution energy. A doped film often has several nearly tied forms, and which is lowest can change the vacuum's step by 1 eV, or as much as its whole size."], "members": [{"member": "HfO2", "r²SCAN+rVV10": -0.46, "r²SCAN": -0.46, "PBEsol": -0.43, "LDA": -0.42}, {"member": "ZrO2", "r²SCAN+rVV10": -0.39, "r²SCAN": -0.39, "PBEsol": -0.36, "LDA": -0.36}], "agreement": {"margin": 0.05, "all methods": {"on_each_member's_sign": {"agree": 2, "disagree": 0}, "on_each_pair's_order": {"agree": 1, "disagree": 0}}, "r²SCAN against r²SCAN+rVV10": {"on_each_member's_sign": {"agree": 2, "disagree": 0}, "on_each_pair's_order": {"agree": 1, "disagree": 0}, "mean_difference": 0.0, "mean_absolute_difference_as_percent_of_the_mean_size": 0.0, "mean_absolute_difference_in_changes_between_members_as_percent_of_their_mean_size": 0.0}, "PBEsol against r²SCAN+rVV10": {"on_each_member's_sign": {"agree": 2, "disagree": 0}, "on_each_pair's_order": {"agree": 1, "disagree": 0}, "mean_difference": 0.03, "mean_absolute_difference_as_percent_of_the_mean_size": 7.1, "mean_absolute_difference_in_changes_between_members_as_percent_of_their_mean_size": 0.0}, "LDA against r²SCAN+rVV10": {"on_each_member's_sign": {"agree": 2, "disagree": 0}, "on_each_pair's_order": {"agree": 1, "disagree": 0}, "mean_difference": 0.035, "mean_absolute_difference_as_percent_of_the_mean_size": 8.2, "mean_absolute_difference_in_changes_between_members_as_percent_of_their_mean_size": 14.3}}}]}